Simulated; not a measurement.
{"formula": "Sc5Ir4Pt", "space_group": "P4/mmm", "property": "relaxed structure and formation energy", "method": {"name": "r²SCAN", "program": "our DFT code", "known_error": "On alloys and other crystals with few anions or none in our tests, it missed measured formation enthalpies by 0.05 eV per atom and volumes by 1.5% on average. Its competing phases and elements may have used any of our builds. Put on one zero, their energies agreed within 0.13 meV per atom in nine of ten, but about one magnetic run in fifty ended in another state."}, "notes": ["A learned potential took the relaxation's first steps, and DFT finished it. No distortion of lower symmetry was looked for, except any that an order of spins or orbitals brings, so the crystal may be unstable against one.", "The values with spin–orbit coupling rest on a further run, with no atom moved. All the others leave it out. In our tests on six compounds, our DFT code and VASP differed by 0.01 eV per atom on average in the coupling's effect on the formation energy.", "The hull is built from a list of measured and predicted phases of these elements, in the same method. Most of those were relaxed by a learned potential and then loosely by DFT, which in a few left the potential's cell as it was.", "In our tests the cohesive energies of 22 transition metals missed by 0.4 eV per atom on average, and a compound carries its elements' errors in proportion.", "The states at the Fermi level are averaged over about 0.1 eV.", "A label such as Sc1 counts that element's sites, in the structure's order.", "The formation energy is relative to hcp Sc (ferromagnetic in r²SCAN, unlike the real metal; the moments lower that metal by about 40 meV per Sc atom), fcc Ir and fcc Pt.", "Our list of phases has no other structure of this formula, so none was compared."], "values": {"formation_energy_eV_per_atom": -1.153, "energy_above_hull_meV_per_atom": 8, "cohesive_energy_eV_per_atom": 6.58, "band_gap_eV": 0.0, "states_at_fermi_level_per_eV_per_atom": 0.29, "unenhanced_sommerfeld_coefficient_mJ_per_K2_per_mol_of_atoms": 0.68, "density_g_per_cm3": 11.75, "volume_Å3_per_atom": 16.8, "magnetic_order": "none", "formation_energy_with_spin_orbit_eV_per_atom": -1.131, "band_gap_with_spin_orbit_eV": 0.0, "states_at_fermi_level_with_spin_orbit_per_eV_per_atom": 0.32, "dimensions_of_bonding": 3, "is_polar": false, "nearest_neighbours_Å": {"Sc–Ir": 2.78, "Sc–Pt": 2.84}, "neighbours": {"Sc1": "8 Ir at 2.78 Å and 6 Sc (4 at 3.17 and 2 at 3.30 Å)", "Sc2": "8 Ir (4 at 2.78 and 4 at 2.80 Å) and 6 Sc (4 at 3.17, 1 at 3.30 and 1 at 3.32 Å)", "Sc3": "4 Ir at 2.78 Å, 4 Pt at 2.84 Å and 6 Sc (4 at 3.17, 1 at 3.32 and 1 at 3.49 Å)", "Ir1": "8 Sc at 2.78 Å and 4 Ir at 3.17 Å", "Ir2": "8 Sc (4 at 2.78 and 4 at 2.80 Å) and 4 Ir at 3.17 Å", "Pt": "8 Sc at 2.84 Å and 4 Pt at 3.17 Å"}, "shortest_distances_of_other_pairs_Å": {"Ir–Pt": 3.38}, "lowest_mixture_of_other_formulas": [{"formula": "ScIr", "space_group": "Pm-3m", "share_of_atoms": 0.8, "formation_energy_eV_per_atom": -1.122, "structure_is_from": "the Materials Project"}, {"formula": "ScPt", "space_group": "Cmcm", "share_of_atoms": 0.2, "formation_energy_eV_per_atom": -1.32, "structure_is_from": "OQMD"}], "energy_above_that_mixture_meV_per_atom": 8}, "structure": {"cell": {"a": 3.171, "c": 16.713}, "sites": [["Sc", "1a", 0, 0, 0], ["Sc", "2g", 0, 0, 0.1972], ["Sc", "2g", 0, 0, 0.3956], ["Ir", "2h", 0.5, 0.5, 0.0988], ["Ir", "2h", 0.5, 0.5, 0.2975], ["Pt", "1d", 0.5, 0.5, 0.5]], "relaxed_in": "r²SCAN", "before_relaxation": {"source": "a calculated one from the Alexandria database", "space_group": "P4/mmm", "cell": {"a": 3.178, "c": 16.878}, "sites": [["Sc", "1a", 0, 0, 0], ["Sc", "2g", 0, 0, 0.198], ["Sc", "2g", 0, 0, 0.397], ["Ir", "2h", 0.5, 0.5, 0.099], ["Ir", "2h", 0.5, 0.5, 0.2981], ["Pt", "1d", 0.5, 0.5, 0.5]]}}, "notes_on_the_results": {"notes": ["The ScPt in the mixture lies 15 meV per atom below a measured form, which is in space group Pm-3m (COD 1523662).", "The relaxed crystal is itself among the listed phases, one from Alexandria.", "No lower state came from starting with parallel or opposed spins."]}, "run_times": {"relaxation_and_ground_state": ["The learned potential PET-MAD, first guess at the structure, which DFT may not use (10 atoms): 14 s on 4 vCPUs (AMD EPYC).", "Our DFT code, r²SCAN single point, 6 runs (10 atoms): from 13 s (256 k-points, light settings) to 22 s (256 k-points, spin-polarised, light settings) on 4 vCPUs (AMD EPYC), summing to 1.9 min.", "Our DFT code, r²SCAN single point, 4 runs (20 atoms, 128 k-points, spin-polarised, light settings): 11 to 17 s each on 16 vCPUs (AMD EPYC), summing to 55 s.", "Our DFT code, r²SCAN relaxation, 2 runs (10 atoms): 11 s (256 k-points, 8 steps) and 13 s (484 k-points, 5 steps) on 16 vCPUs (AMD EPYC).", "Our DFT code, r²SCAN single point with band energies (10 atoms, 288 k-points, bands at 162 k-points): 11 s on 16 vCPUs (AMD EPYC).", "Our DFT code, r²SCAN single point with density of states (10 atoms, 162 k-points, 1,296-point k-mesh for the density of states): 22 s on 4 vCPUs (AMD EPYC).", "Our DFT code, r²SCAN+SOC single point with density of states (10 atoms, 162 k-points, 1,296-point k-mesh for the density of states): 33 s on 16 vCPUs (AMD EPYC).", "Together these used 43 vCPU-minutes."]}}